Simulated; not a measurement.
{"formula": "LaS2", "space_group": "Pnma", "property": "Seebeck coefficient against doping and temperature", "of": {"carriers": "electrons"}, "method": {"name": "Boltzmann equation at a constant relaxation time, on r²SCAN's bands with spin–orbit coupling", "program": "The DFT code and BoltzTraP2 26.3.1", "known_error": "In our tests on 18 doped crystals with gaps under 1 eV in r²SCAN, it missed 76 measured coefficients by 24 μV/K in the median, and nine in ten by under 100. Our checks add no k-points between the lines that a note describes, so a value can occasionally be off by several times what they show, above all where many bands cross near an edge, as in a supercell."}, "notes": ["Each mass is that of one parabolic band with as many electrons and the same conductivity or Seebeck coefficient. Those are of the electrons alone, and count the undoped crystal's own among them.", "The values without an axis are for grains of all orientations side by side.", "While one sign of carrier conducts, the coefficient depends on how the relaxation time changes with energy, and not on its length. The second set of values has scattering in proportion to the density of states, which in doped crystals missed measurements by more, nearly always falling short, and sometimes had the wrong sign.", "The highest power factor is sought among the dopings of 10¹⁷ to 10²¹ per cm³ that give the coefficient the carriers' own sign, and leave the Fermi level within 0.5 eV of the gap.", "Doping only moves the Fermi level in the static crystal's bands, which is crude at 10²¹ per cm³. Phonon drag and polarons are left out, and whether the crystal can be so doped or so heated isn't calculated."], "caution": "Some of these results are doubtful; see the notes after them.", "values": {"net_doping_per_cm3": [1e+18, 1e+19, 1e+20, 1e+21], "seebeck_coefficient_microvolt_per_K": {"300 K": [-391, -201, -63, null], "600 K": [-481, -286, -115, null], "900 K": [-454, -336, -155, null]}, "seebeck_coefficient_with_scattering_by_density_of_states_microvolt_per_K": {"300 K": [-346, -161, -40, null], "600 K": [-434, -240, -79, null], "900 K": [-466, -288, -112, null]}, "seebeck_coefficient_by_axis_microvolt_per_K": {"a": {"300 K": [-390, -201, -62, null], "600 K": [-480, -285, -115, null], "900 K": [-420, -336, -155, null]}, "b": {"300 K": [-390, -201, null, null], "600 K": [-481, -286, null, null], "900 K": [-518, -335, null, null]}, "c": {"300 K": [-391, -201, -63, null], "600 K": [-481, -286, -116, null], "900 K": [-452, -338, -157, null]}}, "conductivity_over_relaxation_time_1e18_per_ohm_m_s": {"300 K": [0.063, 0.63, 6.1, null], "600 K": [0.062, 0.61, 5.9, null], "900 K": [0.07, 0.6, 5.8, null]}, "conductivity_over_relaxation_time_by_axis_1e18_per_ohm_m_s": {"a": {"300 K": [0.076, 0.75, 7.2, null], "600 K": [0.074, 0.73, 7.1, null], "900 K": [0.086, 0.71, 6.9, null]}, "b": {"300 K": [0.045, 0.45, 4.3, null], "600 K": [0.044, 0.44, null, null], "900 K": [0.047, 0.42, null, null]}, "c": {"300 K": [0.069, 0.69, 6.6, null], "600 K": [0.067, 0.67, 6.5, null], "900 K": [0.077, 0.66, 6.4, null]}}, "undoped_seebeck_coefficient_microvolt_per_K": {"600 K": -202, "900 K": -138}, "undoped_seebeck_coefficient_with_scattering_by_density_of_states_microvolt_per_K": {"600 K": -725, "900 K": -491}, "undoped_seebeck_coefficient_by_axis_microvolt_per_K": {"a": {"600 K": -4, "900 K": 0}, "b": {"600 K": -801, "900 K": -573}, "c": {"600 K": -196, "900 K": -124}}, "undoped_conductivity_over_relaxation_time_1e18_per_ohm_m_s": {"600 K": 0.00099, "900 K": 0.032}, "undoped_conductivity_over_relaxation_time_by_axis_1e18_per_ohm_m_s": {"a": {"600 K": 0.0014, "900 K": 0.045}, "b": {"600 K": 0.00048, "900 K": 0.016}, "c": {"600 K": 0.0011, "900 K": 0.036}}, "undoped_carriers_of_each_sign_per_cm3": {"600 K": 1e+16, "900 K": 3.5e+17}, "fermi_level_above_the_conduction_band_bottom_eV": {"300 K": [-0.05, 0.02, 0.17, null], "600 K": [-0.16, -0.03, 0.15, null], "900 K": [-0.28, -0.1, 0.13, null]}, "conductivity_mass_in_electron_masses": {"300 K": [0.45, 0.45, 0.47, null], "600 K": [0.46, 0.46, 0.47, null], "900 K": [0.47, 0.47, 0.49, null]}, "seebeck_mass_in_electron_masses": {"300 K": [0.45, 0.45, 0.46, null], "600 K": [0.45, 0.45, 0.46, null], "900 K": [0.46, 0.46, 0.46, null]}, "highest_power_factor_over_relaxation_time_1e10_W_per_m_K2_s": {"300 K": 2.9, "600 K": 7.9, "900 K": 14}, "doping_at_that_power_factor_per_cm3": {"300 K": 3e+19, "600 K": 7e+19, "900 K": 1e+20}, "seebeck_coefficient_at_that_power_factor_microvolt_per_K": {"300 K": -128, "600 K": -134, "900 K": -139}, "gap_of_these_bands_eV": 0.92}, "structure": {"cell": {"a": 8.183, "b": 16.423, "c": 4.165}, "sites": [["La", "8d", 0.13, 0.1117, 0.216], ["S", "4c", 0.0995, 0.25, 0.6592], ["S", "4c", 0.3939, 0.25, 0.143], ["S", "8d", 0.1255, 0.5672, 0.2378]], "relaxed_in": "r²SCAN", "starting_structure": "a measured one from the Crystallography Open Database"}, "ground_state": {"method": "r²SCAN", "program": "dft", "energy_above_hull_meV_per_atom": 0, "magnetic_order": "none"}, "notes_on_the_results": {"notes": ["The undoped crystal's own electrons and holes change the coefficient by 10 μV/K or more up to 10¹⁸ per cm³ at 900 K, and the second set's often at heavier doping and lower temperature too. Those values hang on the gap, and on giving electrons and holes the same relaxation time. r²SCAN usually makes a gap too narrow. HSE06 gives these bands a gap of 1.30 eV.", "The bands have a gap of 0.92 eV, against a gap of 0.92 eV without spin–orbit coupling. r²SCAN puts empty f bands too low and filled ones too high, so these results would be unreliable if the narrow f bands of La lay near a band edge, which this calculation doesn't tell.", "The sums count the calculated bands' states within 1.2 eV of the band edges, with BoltzTraP2's limit on the Fermi function's argument (fd._FD_XMAX) set to 60. For the second set, our script finds the mean squared velocity at each energy in bins of 0.005 meV, on up to eight randomly shifted k-meshes.", "BoltzTraP2 interpolated the bands from 663 k-points that symmetry leaves distinct, and misses further points near the edges by about 3 meV. The crystal's lattice planes lie up to 16.4 Å apart, so each k-point near a band edge was put on a line of 16 across the zone, at right angles to those planes. As a check, the sums were repeated with lines of half as many, and with a Fourier series that is smoother from one line to the next, each time with other random shifts. That changes the given tables of Seebeck coefficients and conductivities by 5% or less, with a coefficient's size taken as at least 86 μV/K and at most 500. Any that it changes by over 5%, or doesn't give, is null, as is an axis's coefficient wherever its conductivity is. So is any mass or power factor that rests on one, or itself changes by over 10%, or whose best doping isn't settled.", "The undoped values hang on the gap, and the coefficient above all on the assumption that electrons and holes have the same relaxation time. At 600 K they hold only for a perfect crystal, since a real one's defects can outnumber so few carriers. At 300 K so few carriers cross the gap that they aren't given.", "A Seebeck coefficient is also null where the Fermi level would lie over 0.5 eV beyond the gap, which wasn't calculated.", "The remaining notes are on the crystal's structure and ground state.", "At its size, the gap in r²SCAN is typically 20 to 40% too narrow, by our tests, and can be under half the real one."]}, "run_times": {"this_property": ["r²SCAN+SOC single point with band energies, 4 runs (24 atoms, 36 k-points): from 56 s (bands at 55 k-points) to 5.2 min (bands at 127 k-points) on 16 vCPUs, summing to 8.9 min.", "r²SCAN+SOC single point with band energies, 2 runs (24 atoms, 36 k-points, bands at 196 k-points): 11 to 13 min each on 16 vCPUs (Intel Xeon).", "BoltzTraP2, band interpolation and Boltzmann transport, 3 runs (24 atoms, 9 bands): from 15 s (395 irreducible k-points) to 17 s (663 irreducible k-points) on 4 vCPUs (AMD EPYC), summing to 48 s.", "Together these used 8.9 vCPU-hours."]}}